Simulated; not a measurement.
{"material": "amorphous Hf₆₈Nb₁₇Si₁₅ oxide", "nominal_atomic_percent": {"Hf": 22.04, "Nb": 5.51, "O": 67.59, "Si": 4.86}, "how_its_cells_were_made": "The learned potential PET-MAD-S 1.6 cooled 6 melts of about 101 atoms (starting temperature 4100 to 4400 K) at 91 to 96 K/ps, with its pressure corrected to DFT's, to 45% of their starting temperature, and then to 300 K in a few ps. VASP, in r²SCAN+rVV10 without spin, then relaxed each glass's atoms and volume at 0 K. Springs kept the hot anions from pairing. So fast a quench leaves more disorder than a real glass has, and the composition may really crystallise or unmix.", "cell": "Number 1 of 6. One cell's values scatter about the glass's.", "atoms_in_the_cell": {"Hf": 22, "Nb": 6, "O": 69, "Si": 5}, "structure": {"method": "A learned potential's quench, last relaxed in r²SCAN+rVV10 by our DFT code.", "cubic_cell_side_angstrom": 10.9, "positions_angstrom": {"Hf": [[0.81, 8.45, 2.79], [8.27, 6.74, 3.39], [9.36, 7.0, 6.85], [1.51, 7.29, 5.98], [9.41, 2.08, 6.98], [3.56, 9.22, 4.29], [8.86, 10.14, 7.92], [0.54, 8.1, 9.82], [4.62, 6.06, 3.33], [6.5, 2.71, 8.38], [6.13, 5.51, 0.5], [1.01, 3.89, 9.55], [4.91, 5.83, 6.6], [1.83, 1.3, 0.76], [9.33, 9.59, 4.7], [6.39, 8.73, 5.69], [10.3, 4.68, 1.42], [10.41, 0.88, 2.72], [3.07, 9.36, 7.91], [2.62, 4.49, 1.46], [3.03, 6.22, 9.32], [3.34, 2.11, 3.61]], "Nb": [[5.92, 7.95, 8.98], [1.47, 4.19, 6.4], [5.21, 0.68, 5.91], [3.42, 9.05, 1.03], [6.7, 10.07, 2.35], [5.53, 1.96, 1.02]], "O": [[8.77, 6.19, 1.19], [8.27, 6.34, 5.33], [7.19, 2.73, 6.25], [4.83, 1.05, 2.57], [5.45, 4.31, 7.66], [6.45, 6.22, 2.51], [7.07, 7.26, 10.58], [2.51, 9.82, 2.67], [0.16, 5.67, 6.32], [10.63, 8.14, 5.64], [9.85, 2.89, 5.11], [3.53, 0.43, 4.82], [10.52, 0.66, 8.27], [6.09, 3.64, 1.43], [2.35, 4.53, 8.05], [8.6, 10.89, 3.23], [2.15, 2.96, 5.26], [3.17, 10.79, 0.37], [4.87, 7.39, 4.97], [5.5, 9.8, 3.89], [2.88, 4.46, 10.36], [5.55, 2.05, 10.06], [8.93, 6.1, 8.6], [9.71, 2.84, 2.44], [5.74, 4.9, 4.93], [5.08, 1.49, 7.5], [1.49, 1.63, 2.83], [9.52, 5.03, 3.38], [0.04, 0.42, 0.97], [3.06, 7.89, 10.42], [0.99, 5.64, 1.95], [0.93, 6.04, 9.86], [6.44, 7.21, 7.21], [1.27, 8.5, 0.91], [8.34, 8.79, 6.44], [7.83, 8.69, 1.61], [7.56, 8.59, 4.04], [4.25, 5.69, 1.32], [1.43, 9.93, 9.35], [8.53, 3.57, 8.11], [9.71, 8.28, 10.77], [5.15, 2.4, 4.78], [0.25, 3.21, 7.64], [2.38, 0.36, 7.56], [6.87, 10.76, 5.8], [3.98, 7.88, 2.56], [2.44, 9.04, 6.0], [4.75, 9.36, 9.14], [1.76, 7.64, 8.06], [7.51, 3.39, 3.8], [3.48, 4.3, 3.32], [4.1, 7.26, 7.84], [7.01, 0.73, 1.27], [4.71, 9.7, 6.46], [2.86, 5.63, 5.91], [7.23, 4.42, 10.01], [9.47, 0.19, 6.07], [5.37, 9.45, 1.16], [10.13, 8.58, 8.26], [7.34, 9.16, 8.83], [5.08, 6.23, 9.82], [9.85, 7.9, 3.15], [2.03, 7.52, 4.04], [9.89, 4.26, 10.27], [0.92, 3.37, 0.72], [7.97, 1.12, 8.18], [0.17, 10.16, 3.76], [1.51, 1.78, 9.66], [3.41, 2.56, 1.35]], "Si": [[8.42, 7.67, 0.5], [6.42, 3.41, 5.01], [8.65, 4.68, 9.27], [9.12, 3.52, 3.83], [1.2, 0.51, 8.64]]}}, "density": {"method": "The volume that VASP's r²SCAN+rVV10 gave after the learned potential's quench.", "known_error": "It was 4% from the measured density (root mean square) in 45 oxide glasses and dense films.", "g_per_cm3": 7.35}, "thermal_conductivity": {"method": "Calculated by the harmonic theory of Allen and Feldman, in r²SCAN+rVV10 without spin, by our plane-wave PAW DFT code. That relaxed the cell's atoms again at its volume, to 0.003 eV/Å, and found its force constants by perturbation theory, at 500 eV and Γ. They were interpolated to 4×4×4 wavevectors, with the long-ranged forces of the Born charges. A mode's diffusivity sums its couplings to the others by the heat flux, and we gave that sum's delta function a Gaussian's standard deviation of 1.2 meV, which is four spacings of the lower half of the modes. The modes have Bose–Einstein statistics, and the structure is frozen at every temperature. Anharmonicity, the long free paths of sound waves, any electrons' heat and a film's interfaces are left out.", "known_error": "It usually reads low, and it failed its check on films. For about 55 bulk oxide glasses at room temperature, it gave a median 0.8 of the measured value, and 0.65 to 1.1 for eight in ten. About a quarter of those were measured as diffusivities, which we multiplied by our own heat capacities. For 19 oxide and nitride films the median was 0.8 too, but that range was 0.5 to 1.6, and it predicted the changes between one laboratory's films no better than assuming none. In–Zn and In–Ga–Zn oxides read 0.45 to 0.75, and no oxide of Hf or Zr could be checked. Other temperatures are nearly unchecked, and the cold values can be much lower still, as Si₃N₄'s was at 100 K.", "at_300_k_w_per_m_k": 0.772, "along_x_y_and_z_at_300_k_w_per_m_k": [0.8, 0.745, 0.772], "by_temperature_w_per_m_k": {"100 K": 0.372, "150 K": 0.516, "200 K": 0.628, "250 K": 0.711, "300 K": 0.772, "400 K": 0.851, "500 K": 0.896, "600 K": 0.923}}, "dielectric_response": {"method": "Perturbation theory in r²SCAN+rVV10 by our DFT code, on a shifted 2×2×2 mesh, with the ions' part from the harmonic modes at Γ. One soft mode can dominate that part in a cell.", "known_error": "These weren't themselves checked against measurements. In 356 oxide cells both constants were a median 2% above those of a method in VASP, whose static constant erred by about 25% against measured oxides. That one was 1.6 to 1.8 times too high for five of nine films with much La or Zr, and only 0.4 to 0.6 of the four highest measured constants, those of Nb₂O₅, SrTa₂O₆, LaLuO₃ and a bismuth borate.", "electronic_dielectric_constant": 4.12, "static_dielectric_constant": 17.5, "mean_born_charges_e": {"Hf": 5.0, "Nb": 5.64, "O": -2.35, "Si": 3.66}}, "run_times": ["r²SCAN+rVV10 relaxation, perturbation theory with a field and Allen–Feldman sums in our DFT code (102 atoms): 762 s on 16 vCPUs (AMD EPYC)."]}